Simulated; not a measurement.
{"title": "W dissolved in TiSi₂", "series": ["Guests in TiSi₂, between the sites", "Guests in TiSi₂, on the Si site", "Guests in TiSi₂, on the Ti site", "W in silicides, between the sites", "W in silicides, on a metal's site", "W in silicides, on a non-metal's site"], "method": "Plane-wave PAW DFT in our DFT code, in a neutral periodic cell of the ideal crystal, of fixed size, at 0 K, with no zero-point energy or spin–orbit coupling. The learned potentials PET-MAD-S 1.6 and PET-OMat-S 1.0 proposed starting structures, and give none of the values. r²SCAN relaxed them with quicker settings: a 2×2×2 k-mesh, a smearing of 0.2 eV, coarser grids, larger cores for a host's late metals, and plane waves that fade out around 390 eV. r²SCAN's energies are single points at those structures, on a 6×6×5 mesh (interpolated from a coarser one) with that cutoff at 390 eV and a search for lower electronic and magnetic states, and are extrapolated from a smearing of 0.1 eV to none. PBEsol, RPBE and optB86b-vdW gave single points on the coarse mesh, with spin only where r²SCAN has moments and with those structures stretched to each one's own lattice, and take r²SCAN's correction for the mesh.", "definitions": "A solution energy is that of putting one guest atom in the crystal, and is positive where that costs energy. The guest comes from body-centred cubic W. A removed host atom goes to a reservoir at either of two limits. Each is where the host meets that pure element (hexagonal close-packed Ti; diamond-cubic Si) or, if that comes first, where the other element's vacancies cost nothing. Each method has its own limits, which are named as in r²SCAN. These are outer bounds, which ignore antisites, the host's other compounds and any that the guest would form. A relaxation volume is by how much the defect would swell the crystal at a fixed shape (which the bulk modulus also assumes), from the cell's pressure. The strain energy is roughly what that swelling would take off the solution energy, and hasn't been taken off. A route's highest saddle includes the making of any vacancy, and so is its activation energy in equilibrium, along its easiest direction. Routes and sites that aren't listed aren't compared, and may be lower.", "known_errors": "These solution energies haven't been checked against measurements. Interstitials' barriers in compounds haven't been checked against measurements. In compounds, activation energies were on average 51% off the measured ones, and 9 of 10 were too high. That misses our mark for the values. In tests, a final mesh 1.6 times as dense moved 9 solution energies by 0.03 eV on average (0.9% of their size, and 0.06 eV at most). Cells of twice the size moved 15 solution energies by 0.05 eV on average (1.4% of their size, and 0.19 eV at most). VASP in our DFT code's place moved 9 solution energies by 0.01 eV on average (0.3% of their size, and 0.03 eV at most).", "doubts": ["Some of these results are doubtful; see the notes after them."], "host": {"name": "TiSi₂", "structure": "the C54 phase", "space_group": "Fddd (70)", "r²SCAN lattice constants, Å": [4.779, 8.227, 8.523], "r²SCAN bulk modulus, GPa": 151, "supercell": "96 sites, at least 11.85 Å from their images", "formation energy, eV per atom": {"r²SCAN": -0.53, "PBEsol": -0.67, "RPBE": -0.52, "optB86b-vdW": -0.55}, "r²SCAN mean Bader charges, e": {"Ti": 1.25, "Si": -0.62}, "r²SCAN chemical potentials, in eV from the pure elements'": {"Ti-rich": {"Ti": 0.0, "Si": -0.79}, "Si-rich": {"Ti": -1.59, "Si": 0.0}}}, "sites": {"on the Ti site": {"solution energy, eV": {"against pure Ti": {"r²SCAN": 0.54, "PBEsol": 0.52, "RPBE": 0.53, "optB86b-vdW": 0.58}, "Ti-rich": {"r²SCAN": 0.54, "PBEsol": 0.52, "RPBE": 0.53, "optB86b-vdW": 0.58}, "Si-rich": {"r²SCAN": -1.04, "PBEsol": -1.49, "RPBE": -1.02, "optB86b-vdW": -1.07}}, "agreement": "r²SCAN, PBEsol, RPBE and optB86b-vdW put its value against pure Ti from 0.52 to 0.58 eV, a spread of 11% of r²SCAN's value.", "in r²SCAN": {"guest's nearest atoms' distances, Å": {"Si": [2.56, 2.56, 2.56, 2.56, 2.75, 2.75, 2.75, 2.75, 2.76, 2.76], "Ti": [3.19, 3.19, 3.19, 3.19]}, "guest's Bader charge, e": 0.14, "guest's Bader volume, Å³": 16.3, "guest's moment, μB": 0.0, "relaxation volume, Å³": -3.0, "those distances in the perfect crystal, Å": {"Si": [2.55, 2.55, 2.55, 2.55, 2.74, 2.74, 2.74, 2.74, 2.78, 2.78], "Ti": [3.19, 3.19, 3.19, 3.19]}, "guest's distance from the site, Å": 0.0, "largest move of a host atom, Å": 0.03, "strain energy of the fixed cell, eV": 0.0, "atoms around the guest (x y z from it, Å)": "Si -1.21 -0.75 -2.13; Si -1.21 0.75 2.12; Si 1.21 -0.75 2.12; Si 1.21 0.75 -2.12; Si -2.40 1.34 -0.01; Si 2.40 -1.34 -0.01; Si 2.40 1.34 0.01; Si -2.40 -1.34 0.01; Si 0.00 2.76 0.00; Si 0.00 -2.76 0.00; Ti -1.19 2.06 -2.13; Ti 1.19 2.06 2.13; Ti -1.19 -2.06 2.13; Ti 1.19 -2.06 -2.13"}}, "on the Si site": {"solution energy, eV": {"against pure Si": {"r²SCAN": 1.97, "PBEsol": 2.19, "RPBE": 1.91, "optB86b-vdW": 1.95}, "Ti-rich": {"r²SCAN": 1.18, "PBEsol": 1.18, "RPBE": 1.13, "optB86b-vdW": 1.12}, "Si-rich": {"r²SCAN": 1.97, "PBEsol": 2.19, "RPBE": 1.91, "optB86b-vdW": 1.95}}, "agreement": "r²SCAN, PBEsol, RPBE and optB86b-vdW put its value against pure Si from 1.91 to 2.19 eV, a spread of 14% of r²SCAN's value.", "in r²SCAN": {"guest's nearest atoms' distances, Å": {"Ti": [2.58, 2.58, 2.64, 2.85, 2.85], "Si": [2.61, 2.61, 2.67, 2.68, 2.78, 2.99, 2.99, 3.32, 3.32]}, "guest's Bader charge, e": -0.28, "guest's Bader volume, Å³": 17.7, "guest's moment, μB": 0.0, "relaxation volume, Å³": 5.6, "those distances in the perfect crystal, Å": {"Si": [2.52, 2.52, 2.67, 2.79, 2.79, 3.19, 3.19, 3.19, 3.19], "Ti": [2.55, 2.55, 2.74, 2.74, 2.78]}, "guest's distance from the site, Å": 0.23, "largest move of a host atom, Å": 0.12, "strain energy of the fixed cell, eV": 0.01, "atoms around the guest (x y z from it, Å)": "Ti -1.23 -0.48 -2.22; Ti 1.23 -0.48 2.22; Si -1.15 0.89 2.16; Si 1.16 0.89 -2.16; Ti 0.00 -2.64 0.00; Si -2.39 -1.21 -0.04; Si 2.39 -1.21 0.04; Si 0.00 2.78 0.00; Ti -2.39 1.55 0.01; Ti 2.39 1.55 -0.01; Si -1.15 -1.78 2.11; Si 1.15 -1.79 -2.11; Si -1.18 2.26 -2.13; Si 1.18 2.26 2.13"}}, "added, as an interstitial": {"solution energy, eV": {"r²SCAN": 3.1, "PBEsol": 3.35, "RPBE": 3.12, "optB86b-vdW": 3.13}, "agreement": "r²SCAN, PBEsol, RPBE and optB86b-vdW put it from 3.10 to 3.35 eV, a spread of 8% of r²SCAN's value.", "in r²SCAN": {"form": "The guest is on a site of Ti, 0.22 Å from its centre. Empty or shared sites: Si (2.7 Å from the guest), Si (2.9 Å from the guest). An atom of Ti (2.5 Å from the guest) lies off the sites, 2.4 Å from an atom of Si. An atom of Si (2.9 Å from the guest) lies off the sites, 2.27 Å from an atom of Si. An atom of Si (4.0 Å from the guest) lies off the sites, 2.26 Å from an atom of Si.", "guest's nearest atoms' distances, Å": {"Si": [2.51, 2.56, 2.56, 2.67, 2.68, 2.68, 2.79, 2.85, 2.91], "Ti": [2.54, 3.03, 3.21]}, "guest's Bader charge, e": 0.02, "guest's Bader volume, Å³": 16.7, "guest's moment, μB": 0.0, "relaxation volume, Å³": 21.2, "atoms around the guest (x y z from it, Å)": "Si 1.07 -0.88 -2.09; Ti -1.95 -1.16 1.15; Si -1.36 0.61 -2.07; Si 1.28 0.86 2.04; Si 2.36 1.23 -0.04; Si 2.26 -1.44 0.07; Si -0.16 2.68 0.04; Si -2.52 1.20 0.03; Si -0.16 -2.85 0.07; Si -0.47 -0.33 2.85; Ti 1.04 1.94 -2.08; Ti -1.34 1.95 2.17; Ti -1.37 -2.16 -2.05; Ti 1.06 -2.20 2.21", "strain energy of the fixed cell, eV": 0.16}}}, "compared": {"Ti-rich": {"lowest of these sites": {"r²SCAN": "Ti site", "PBEsol": "Ti site", "RPBE": "Ti site", "optB86b-vdW": "Ti site"}, "each route's highest saddle over the guest on its lowest site, eV": {"as an interstitial": {"r²SCAN": 3.92, "PBEsol": 4.15, "RPBE": 3.83, "optB86b-vdW": 3.81}, "by Ti vacancies": {"r²SCAN": 9.19, "PBEsol": 9.27, "RPBE": 8.44, "optB86b-vdW": 8.74}}, "lowest of these routes": {"r²SCAN": "as an interstitial", "PBEsol": "as an interstitial", "RPBE": "as an interstitial", "optB86b-vdW": "as an interstitial"}}, "Si-rich": {"lowest of these sites": {"r²SCAN": "Ti site", "PBEsol": "Ti site", "RPBE": "Ti site", "optB86b-vdW": "Ti site"}, "each route's highest saddle over the guest on its lowest site, eV": {"as an interstitial": {"r²SCAN": 5.51, "PBEsol": 6.16, "RPBE": 5.38, "optB86b-vdW": 5.46}, "by Ti vacancies": {"r²SCAN": 7.61, "PBEsol": 7.26, "RPBE": 6.89, "optB86b-vdW": 7.09}}, "lowest of these routes": {"r²SCAN": "as an interstitial", "PBEsol": "as an interstitial", "RPBE": "as an interstitial", "optB86b-vdW": "as an interstitial"}}}, "notes_on_the_results": {"doubts": ["The route by Ti vacancies has doubts, which its own record lists."]}, "run_times": ["r²SCAN relaxation of the perfect supercell, in our DFT code (96 atoms): 31 s on 16 vCPUs (AMD EPYC).", "r²SCAN single points at the full cutoff, on the fine mesh with a search for lower electronic states, and on the coarse mesh, in our DFT code, 8 runs (96 to 97 atoms): 373 to 517 s each on 16 vCPUs (AMD EPYC).", "single points in PBEsol, RPBE, optB86b-vdW, in our DFT code, 4 runs (96 to 97 atoms): 50 to 459 s each on 8 vCPUs (AMD EPYC).", "relaxations of a reference crystal or molecule in each functional, in our DFT code, 8 runs (1 to 8 atoms): 4 to 85 s each on 8 vCPUs (AMD EPYC).", "a search for single sites' forms with the learned potential PET-OMat-S 1.0, which only proposes structures, 2 runs (96 atoms): 37 to 46 s each on 4 vCPUs (Intel Xeon).", "r²SCAN relaxations of one site, in our DFT code, 2 runs (96 atoms): 121 to 124 s each on 8 vCPUs (AMD EPYC, Intel Xeon).", "a search for forms and paths with the learned potential PET-OMat-S 1.0, which only proposes structures, 2 runs (97 atoms): 619 to 884 s each on 8 vCPUs (AMD EPYC).", "a stretch of the search for the lowest path, which is many r²SCAN relaxations and elastic bands, in our DFT code, 2 runs (97 atoms): 685 to 2,950 s each on 16 vCPUs (AMD EPYC)."]}